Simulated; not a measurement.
{"title": "The residual resistivity of IrAl (CsCl type) with Cl on sites of Ir, 2.8 for each 100 of all its sites, which is 6% of its Ir sites", "composition, at.%": {"Ir": 47.2, "Al": 50.0, "Cl": 2.8}, "the perfect crystal": "IrAl (CsCl type), Pm-3m (221)", "series": ["The residual resistivity of IrAl (CsCl type) with Cl on sites of Ir", "The residual resistivity of IrAl (CsCl type) with defects, about 3 for each 100 of all the crystal's sites", "The residual resistivity of aluminides with Cl on sites of the other element, about 3 for each 100 of all the crystal's sites"], "method": "The Kubo–Greenwood formula, summed by our own script on the levels and velocities of plane-wave PAW DFT in VASP 6.6.1, in r²SCAN, PBEsol and LDA, all on structures that PBEsol relaxed at 400 eV on 2×2×2 k-points. Each method has one self-consistent run on each cell, on 8 other inequivalent k-points, at 400 eV, with a Gaussian smearing of 0.1 eV and the PBE PAW datasets Al, Cl and Ir. The runs have no spin, and no moments were tried. A periodic cell conducts perfectly by itself, so each one's conductivity, as a mean over directions, was summed with an added scattering rate η of 0.1 to 0.5 eV (a Lorentzian's half width), and fitted to 1/(ρ + aη) + cη. The result is the cells' mean ρ, and the extrapolation is our own. The atoms are at rest, so it leaves out phonons, as well as grain boundaries, surfaces, spin–orbit coupling and localisation beyond the cell.", "structures found by": "Three supercells of different shapes each had 106 Ir and 106 Al sites. In each, 6 random Ir atoms were replaced by Cl. Each cell was shaken and relaxed on the learned potential PET-MAD, and PBEsol then relaxed its atoms and its cell. The disorder is frozen in, and wasn't annealed. We didn't calculate whether the crystal would hold so much, or would hold it in this form, so a real film may instead have other defects, clusters or a second phase.", "our tests": "We compared about 680 of our results with about 3 defects for each 100 sites, in PBEsol, with the dilute limit by another method and program, which they needn't match exactly. In hosts with ample carriers, about 530 defects with no spin gave a median of 0.99 times that limit, with four fifths between 0.78 and 1.22 times, and all between 0.3 and 2.5. Another 70 weak scatterers, whose limit is under 5 µΩ·cm, gave 0.8 to 2.3 times, and 34 that were run with spin 0.2 to 1.9. In semimetals and other hosts with few carriers, 46 gave 0.1 to 3.3 times. That leaves out the cases that we call unresolved and ten whose guests lay in another place, and no larger amount was compared. The functionals share these errors, so their spread is no bound on them.", "lab check": "This method narrowly passed its lab check on crystals. r²SCAN (or PBEsol, for three with moments) was off by a factor of 1.32 on average, where our limit for passing is 1.35, against the measured residual resistivities of 21 crystals with 2 to 26% of vacancies or solutes. It gave 0.6 to 1.3 times the measured value, but 3.5 times for one nitride whose perfect crystal is unstable. It put in the right order all ten pairs that differ only in amount, and whose measured values differ by over 20%. None had interstitials or exchanged atoms, and none was of NiAl, TiN, Ru, Mo, Rh or Ir.", "doubts": ["Spin–orbit coupling, which these values lack, raised the resistivity of a lone defect of their sort by 16% in our other runs.", "Some of these results are doubtful; see the notes after them."], "results": {"r²SCAN": {"the residual resistivity, in µΩ·cm": 79.4, "the same from each cell alone, µΩ·cm": [64.4, 84.4, 89.4], "the same from η of 0.2 to 0.6 eV, µΩ·cm": 97.2, "the same for the perfect crystal, which should give zero, µΩ·cm": 1.2, "states at the Fermi level, per eV and atom": 0.15, "the perfect crystal's states there": 0.18}, "PBEsol": {"the residual resistivity, in µΩ·cm": 83.5, "the same from each cell alone, µΩ·cm": [73.2, 84.7, 92.6], "the same from η of 0.2 to 0.6 eV, µΩ·cm": 99.2, "the same for the perfect crystal, which should give zero, µΩ·cm": 2.0, "states at the Fermi level, per eV and atom": 0.17, "the perfect crystal's states there": 0.19}, "LDA": {"the residual resistivity, in µΩ·cm": 82.5, "the same from each cell alone, µΩ·cm": [75.1, 82.1, 90.3], "the same from η of 0.2 to 0.6 eV, µΩ·cm": 97.5, "the same for the perfect crystal, which should give zero, µΩ·cm": 2.2, "states at the Fermi level, per eV and atom": 0.18, "the perfect crystal's states there": 0.19}}, "the methods' range, as % of their mean": 5, "the resistivity over the number of defects for each 100 of all the sites, µΩ·cm": {"r²SCAN": 28, "PBEsol": 30, "LDA": 29}, "the relaxed cells, in PBEsol": {"density, g/cm³": 12.9, "the perfect crystal's density, g/cm³": 13.6, "swelling over the perfect crystal with as many sites, % by volume (unsure by 0.5 points or more)": 1.5, "the largest principal strain of any cell against the perfect crystal, at equal volumes, % (unsure by up to 2 points)": 0.8, "rms move of the atoms from their sites, Å": 0.13, "shortest and typical distance from an atom of the first element to the nearest of the second, Å": {"Cl–Cl": [2.63, 4.77], "Cl–Ir": [2.41, 2.49], "Cl–Al": [2.28, 2.34], "Ir–Ir": [2.88, 2.96], "Ir–Al": [2.45, 2.55], "Al–Al": [2.74, 2.95]}}, "the first cell": {"vectors, Å": [[-0.001, -12.017, 5.967], [3.031, -6.018, -11.954], [15.132, 3.006, 2.984]], "atoms, Å": [["Al", 4.27, -10.24, -7.68], ["Al", 4.51, -16.51, -4.48], ["Al", 4.6, -13.43, -4.57], ["Al", 4.54, -13.49, -1.5], ["Al", 4.35, -10.63, -4.43], ["Al", 4.53, -10.53, -1.47], ["Al", 4.58, -10.56, 1.54], ["Al", 4.48, -10.45, 4.48], ["Al", 4.57, -7.52, -7.44], ["Al", 4.49, -7.46, -4.52], ["Al", 4.55, -7.53, -1.49], ["Al", 4.57, -7.53, 1.49], ["Al", 4.6, -7.55, 4.5], ["Al", 4.54, -4.47, -7.48], ["Al", 4.56, -4.51, -4.5], ["Al", 4.56, -4.52, -1.51], ["Al", 4.6, -4.5, 1.47], ["Al", 7.79, -10.44, -7.55], ["Al", 4.56, -13.47, 1.52], ["Al", 4.46, -1.59, -1.51], ["Al", 4.58, -1.47, 1.52], ["Al", 7.6, -16.55, -4.43], ["Al", 7.49, -13.44, -4.58], ["Al", 7.56, -13.48, -1.51], ["Al", 7.73, -10.63, -4.45], ["Al", 7.58, -10.53, -1.48], ["Al", 7.53, -10.57, 1.54], ["Al", 7.63, -10.46, 4.47], ["Al", 7.35, -7.75, -7.25], ["Al", 7.62, -7.47, -4.48], ["Al", 7.58, -7.52, -1.49], ["Al", 7.58, -7.52, 1.49], ["Al", 7.59, -7.52, 4.47], ["Al", 10.62, -13.53, -4.5], ["Al", 7.5, -4.4, -7.49], ["Al", 7.54, -4.49, -4.49], ["Al", 7.54, -4.51, -1.51], ["Al", 7.6, -4.53, 1.47], ["Al", 7.62, -4.52, 4.47], ["Al", 7.52, -13.47, 1.52], ["Al", 7.64, -1.56, -1.49], ["Al", 7.57, -1.44, 1.53], ["Al", 10.71, -7.58, -7.51], ["Al", 10.54, -4.56, -10.37], ["Al", 10.59, -13.51, -1.5], ["Al", 10.64, -10.51, -4.5], ["Al", 10.6, -10.51, -1.49], ["Al", 10.62, -10.53, 1.49], ["Al", 10.61, -10.53, 4.46], ["Al", 10.62, -7.51, -4.48], ["Al", 10.59, -7.52, -1.5], ["Al", 10.6, -7.52, 1.48], ["Al", 10.6, -7.52, 4.46], ["Al", 13.63, -13.52, -4.52], ["Al", 10.61, -4.44, -7.52], ["Al", 10.58, -4.47, -4.48], ["Al", 10.57, -4.49, -1.5], ["Al", 10.61, -4.51, 1.48], ["Al", 10.62, -4.51, 4.47], ["Al", 10.59, -1.5, -4.48], ["Al", 10.59, -1.49, -1.51], ["Al", 10.62, -1.49, 1.49], ["Al", 13.64, -7.5, -7.49], ["Al", 10.61, 1.49, 1.47], ["Al", 13.61, -13.5, -1.54], ["Al", 13.63, -10.53, -4.49], ["Al", 13.61, -10.52, -1.5], ["Al", 13.63, -10.52, 1.49], ["Al", 13.63, -10.52, 4.46], ["Al", 13.58, -7.51, -4.5], ["Al", 13.58, -7.52, -1.49], ["Al", 13.62, -7.5, 1.48], ["Al", 13.62, -7.52, 4.47], ["Al", 13.62, -7.52, 7.45], ["Al", 13.63, -4.51, -7.49], ["Al", 13.5, -4.51, -4.55], ["Al", 13.57, -4.48, -1.46], ["Al", 13.63, -4.5, 1.5], ["Al", 13.64, -4.51, 4.5], ["Al", 16.63, -10.53, -4.49], ["Al", 13.66, -1.54, -4.43], ["Al", 13.7, -1.59, -1.57], ["Al", 13.62, -1.52, 1.48], ["Al", 13.55, -1.57, 4.5], ["Al", 13.61, 1.51, 1.46], ["Al", 16.53, -4.38, -7.49], ["Al", 16.64, -13.5, -1.51], ["Al", 16.61, -10.51, -1.5], ["Al", 16.63, -10.52, 1.5], ["Al", 1.5, -13.52, 1.48], ["Al", 16.62, -7.5, -4.51], ["Al", 16.6, -7.51, -1.5], ["Al", 1.5, -10.5, -1.48], ["Al", 1.5, -10.51, 1.5], ["Al", 1.51, -10.53, 4.48], ["Al", 16.83, -4.66, -4.71], ["Al", 16.68, -4.48, -1.42], ["Al", 1.51, -7.5, -1.47], ["Al", 1.51, -7.52, 1.51], ["Al", 4.5, -13.58, -7.45], ["Al", 16.62, -1.48, -4.46], ["Al", 1.47, -4.56, -4.55], ["Al", 1.53, -4.52, -1.51], ["Al", 1.6, -4.58, 1.47], ["Al", 1.52, -1.49, -1.52], ["Al", 4.65, -7.44, -10.48], ["Cl", 3.04, -8.93, -9.66], ["Cl", 5.94, -11.6, -6.72], ["Cl", 6.04, -12.1, 3.55], ["Cl", 6.04, -9.37, -5.33], ["Cl", 8.9, -6.24, -8.27], ["Cl", 15.3, -3.7, -3.23], ["Ir", 3.04, -12.09, -8.91], ["Ir", 15.13, 2.99, 2.98], ["Ir", 3.0, -15.04, -5.98], ["Ir", 3.03, -14.94, -3.01], ["Ir", 2.91, -12.07, -5.94], ["Ir", 2.96, -12.02, -2.95], ["Ir", 3.01, -12.01, 0.0], ["Ir", 2.94, -12.0, 2.95], ["Ir", 2.9, -8.98, -5.96], ["Ir", 3.03, -9.01, -2.96], ["Ir", 3.03, -9.02, 0.02], ["Ir", 3.02, -9.0, 2.99], ["Ir", 2.93, -5.9, -8.92], ["Ir", 3.11, -5.93, -5.96], ["Ir", 3.03, -6.0, -2.97], ["Ir", 3.06, -6.04, -0.03], ["Ir", 3.08, -6.03, 2.87], ["Ir", 3.04, -2.97, -5.97], ["Ir", 3.01, -3.02, -3.02], ["Ir", 3.02, -3.04, -0.02], ["Ir", 3.06, -0.01, -0.03], ["Ir", 6.04, -15.05, -5.97], ["Ir", 6.03, -14.97, -3.02], ["Ir", 6.05, -11.99, -3.0], ["Ir", 6.05, -11.99, 0.0], ["Ir", 6.2, -9.04, -9.0], ["Ir", 6.06, -9.04, -2.88], ["Ir", 6.06, -9.01, 0.02], ["Ir", 6.08, -8.97, 2.97], ["Ir", 6.07, -9.03, 5.98], ["Ir", 5.95, -5.95, -9.01], ["Ir", 6.13, -5.97, -6.0], ["Ir", 6.05, -6.09, -3.0], ["Ir", 6.07, -6.02, -0.01], ["Ir", 6.09, -6.04, 2.99], ["Ir", 6.04, -2.94, -5.97], ["Ir", 6.03, -3.1, -3.03], ["Ir", 6.08, -2.99, -0.03], ["Ir", 6.22, -3.07, 2.88], ["Ir", 6.06, 0.02, 0.08], ["Ir", 9.07, -14.94, -3.02], ["Ir", 9.18, -12.05, -5.97], ["Ir", 9.14, -12.0, -2.97], ["Ir", 9.1, -12.01, 0.0], ["Ir", 9.17, -12.0, 2.95], ["Ir", 9.2, -8.98, -6.0], ["Ir", 9.08, -9.0, -2.99], ["Ir", 9.09, -9.02, 0.01], ["Ir", 9.11, -9.01, 2.97], ["Ir", 9.09, -9.02, 5.97], ["Ir", 9.11, -5.96, -5.87], ["Ir", 9.08, -6.0, -2.96], ["Ir", 9.09, -6.01, -0.01], ["Ir", 9.11, -6.02, 2.97], ["Ir", 9.07, -2.98, -5.99], ["Ir", 9.03, -3.0, -3.01], ["Ir", 9.1, -3.01, 0.0], ["Ir", 9.15, -3.02, 2.96], ["Ir", 9.08, 0.01, -0.01], ["Ir", 12.13, -15.01, -3.02], ["Ir", 12.17, -12.03, -6.0], ["Ir", 12.12, -12.02, -3.0], ["Ir", 12.12, -12.02, -0.01], ["Ir", 12.17, -12.03, 2.97], ["Ir", 12.18, -9.04, -5.98], ["Ir", 12.08, -9.02, -2.99], ["Ir", 12.1, -9.01, 0.0], ["Ir", 12.12, -9.01, 2.96], ["Ir", 12.09, -9.02, 5.92], ["Ir", 12.19, -5.99, -8.99], ["Ir", 12.04, -6.01, -6.02], ["Ir", 12.08, -6.0, -2.99], ["Ir", 12.1, -6.01, 0.0], ["Ir", 12.12, -6.01, 2.98], ["Ir", 12.12, -6.02, 5.96], ["Ir", 12.09, -2.97, -6.0], ["Ir", 12.04, -2.99, -2.98], ["Ir", 12.1, -3.0, 0.0], ["Ir", 12.11, -3.02, 2.97], ["Ir", 12.12, -0.02, -0.03], ["Ir", 12.18, 0.0, 2.98], ["Ir", 15.12, -15.01, -3.1], ["Ir", 15.13, -12.03, -3.01], ["Ir", 15.12, -11.99, -0.02], ["Ir", 15.15, -11.99, 2.97], ["Ir", 15.13, -9.04, -5.98], ["Ir", 15.05, -9.03, -3.0], ["Ir", 15.11, -9.01, 0.0], ["Ir", 15.12, -8.98, 2.97], ["Ir", 15.08, -9.03, 5.96], ["Ir", 15.03, -6.01, -5.95], ["Ir", 15.03, -6.13, -2.96], ["Ir", 15.11, -6.0, 0.0], ["Ir", 15.13, -6.0, 2.99], ["Ir", 15.12, -6.06, 5.96], ["Ir", 15.04, -2.91, -6.08], ["Ir", 15.12, -3.0, 0.05], ["Ir", 15.14, -3.0, 3.04], ["Ir", 15.13, -0.02, -0.04], ["Ir", 15.15, 0.0, 2.84]]}, "notes_on_the_results": {"doubts": ["In r²SCAN a higher range of η moves the value by over 20%.", "In the relaxation up to 5 of a cell's atoms on sites moved by over 0.6 Å, so many of its defects may have changed their form, and the name says only how they began."]}, "run_times": ["relaxations with the learned potential PET-MAD, and not DFT, 4 runs (212 atoms): 33 to 72 s each on 4 vCPUs (AMD EPYC).", "PBEsol relaxation, in VASP, 6 runs (212 atoms): 726 to 5,736 s each on 32 vCPUs (AMD EPYC, Intel Xeon).", "r²SCAN single point with optical matrix elements, in VASP, 6 runs (212 atoms): 1,702 to 5,737 s each on 32 vCPUs (AMD EPYC).", "PBEsol single point with optical matrix elements, in VASP, 6 runs (212 atoms): 1,143 to 2,313 s each on 32 vCPUs (AMD EPYC).", "LDA single point with optical matrix elements, in VASP, 6 runs (212 atoms): 776 to 1,911 s each on 32 vCPUs (AMD EPYC, Intel Xeon)."]}